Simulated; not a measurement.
{"formula": "ZnBr2", "space_group": "I4_1/acd", "property": "point defect", "of": {"defect": "interstitial Li"}, "method": {"name": "r²SCAN+rVV10 supercell at one k-point, searched from several starting structures in PBEsol, corrected for its size, and set against HSE06's band edges", "program": "VASP 6.6.1, with our DFT code for the band edges and the permittivity, and pydefect 0.10.1 for the correction"}, "notes": ["Charges from +1 to −1 were calculated, in a supercell of 48 atoms whose images lie 11.2 Å apart. There, at one mean-value k-point, away from Γ, VASP relaxed nine defect structures with PBEsol, and then, with r²SCAN+rVV10, the best at each charge that the defect held. A relaxation stops, often at its first step in the second functional, once it is predicted to gain under 4 meV more in the first or 8 meV in the second, and that gain is counted. One that runs out of steps may have up to 50 meV left. The size correction (after Kumagai and Oba) uses a static permittivity of 4.9 to 5.4 by axis.", "Only its likeliest places were calculated, so a lower one may have been missed. Only the nearest neighbours are listed, so longer bonds may be left out. HSE06 often makes so wide a gap too narrow, by a few tenths of an eV or, in the widest, by over 2 eV, so levels may lie further from one edge or both than is given, and one just inside the true gap may be missed. The edges' error also passes into the formation energies of charged states, and of those with a shallow or localised carrier.", "The remaining notes are on the crystal's structure and ground state.", "The gap of a halide in r²SCAN+rVV10 is typically 25 to 35% too narrow, by our tests."], "caution": "Some of these results are doubtful; see the notes after them.", "values": {"host_band_gap_eV": 4.51, "stable_charges": [1, 0], "further_charges_may_be_stable": true, "transition_levels": [{"charges": "+1/0", "above_valence_band_eV": null, "below_conduction_band_eV": null}], "formation_energy_with_fermi_level_at_valence_band_top_eV": {"+1": -2.16, "0": null}, "formation_energy_with_fermi_level_in_mid_gap_eV": 0.1, "growth_for_these_energies": {"favours_the_defect": "most", "chemical_potentials_from_elements_at_0_K_eV": {"Li": -1.96}, "in_equilibrium_with": ["elemental Zn", "solid Li₂ZnBr₄ from the Materials Project"]}, "unpaired_electrons": {"+1": 0, "0": 1}}, "structure": {"origin_choice": 2, "cell": {"a": 11.204, "c": 21.837}, "sites": [["Zn", "32g", 0.1159, 0.1244, 0.3128], ["Br", "16d", 0, 0.25, 0.0042], ["Br", "16e", 0.2429, 0, 0.25], ["Br", "32g", 0.0082, -0.0015, 0.8755]], "relaxed_in": "r²SCAN+rVV10", "starting_structure": "a measured one from the Crystallography Open Database"}, "ground_state": {"method": "r²SCAN+rVV10", "program": "our DFT code", "energy_above_hull_meV_per_atom": 0, "magnetic_order": "none"}, "notes_on_the_results": {"notes": ["Aligned by the mean electrostatic potential, HSE06's valence-band top lies 0.48 eV below r²SCAN+rVV10's, and its conduction-band bottom 0.30 eV above r²SCAN+rVV10's, whose gap is 3.73 eV with the supercell's settings. Unless it is said below, a deep level stays put while those edges move, so its depth changes by that edge's shift.", "It isn't known whether the defect can turn negative.", "At a charge of +1, it has 6 Br at 2.67 to 2.84 Å. At a charge of 0 the defect has the localised electron. 38% of its orbital is on one Zn, with 41% in all on three Br nearby. The Zn's 4 bonds to Br, of 2.41 to 2.45 Å, lengthen by between 0.15 and 0.29 Å. The Zn moves 0.60 Å relative to those neighbours.", "From its element at 0 K, whatever else that would form, it costs 1.96 eV less.", "The following capture's numbers are only for information, and aren't settled, since the energy of one of its two charges isn't. At a charge of 0 the defect can capture a hole from the valence-band top, which frees 3.98 eV. The atoms then move, by 8.9 amu^½ Å in mass-weighted distance, and give 1.54 eV to phonons, so the emission peaks at 2.44 eV. Of that relaxation, 0.15 eV is the correction for the cell's size, mostly for the ions' polarisation beyond it. The motion and its forces are only those within the cell. By the forces that set off that motion, the phonons' mean energy is 16 meV, and so the Huang–Rhys factor is 94. That makes the band 0.37 eV wide at half its height in the cold, and 0.67 eV at 300 K. The two states' parabolas cross 0.97 eV up, which is the classical barrier to capture without light. Any error in HSE06's gap passes into these energies.", "At a charge of 0 the electron is loosely trapped. In our tests such ones came out up to 1.1 eV deeper than in HSE06, so that charge's energy and levels aren't settled.", "These numbers aren't settled, and are only for information. With the Fermi level at the valence-band top, the formation energy came out at 1.82 eV at a charge of 0. A localised carrier's energy is from an orbital of the distorted cell without it, and moves with its band edge from r²SCAN to HSE06. Counted from the valence-band top, the runs put the level (+1/0) at 3.98 eV.", "With the Fermi level at the valence-band top, the formation energy is 7.60 eV at a charge of −1. By these runs that charge is never stable, and in a larger cell the defect may not keep it.", "Br₂ is taken as no richer than at 1000 K and 1 bar, and all else is at 0 K. With the Fermi level less than 2.16 eV above the valence-band top its energy is below zero, so it would form until it had pushed the Fermi level back.", "Another form of this crystal is 1 meV per atom lower, so this one may be unstable to a distortion that this supercell can't hold."], "on_the_method": {"known_error": "This sort of defect wasn't checked systematically, but donors' levels deeper than 0.1 eV were 0.4 eV from measured ones on average, and anion vacancies' 0.6 eV; formation energies were 0.5 eV off for Schottky and Frenkel pairs, nearly all in halides, and a like calculation of neutral oxygen vacancies was 0.8 eV off."}}, "run_times": {"this_property": ["Our DFT code, r²SCAN single point (48 atoms, 2×2×2 k-mesh): 24 s on 4 vCPUs (AMD EPYC).", "Our DFT code, r²SCAN single point (48 atoms, 32 k-points): 14 s on 16 vCPUs (AMD EPYC).", "Our DFT code, r²SCAN single point with band energies, 3 runs (48 atoms): from 7 s (2×2×2 k-mesh, bands at 3 k-points) to 24 s (2×2×2 k-mesh, bands at 20 k-points) on 16 vCPUs (AMD EPYC), summing to 40 s.", "Our DFT code, HSE06 single point (48 atoms, 9 k-points): 2.9 min on 32 vCPUs (Intel Xeon).", "Our DFT code, r²SCAN DFPT Γ-point phonons, permittivity and Born charges with their ground state (48 atoms, 2×2×2 k-mesh, further k-points of its own for the field's response): 82 s on 16 vCPUs (AMD EPYC).", "pydefect, finite-size charge corrections, 14 runs: 1 to 3 s each on 4 vCPUs, summing to 28 s.", "Its runs, timed or not, include those on the perfect crystal, and any on an element, but not those behind its hull of competing phases."]}}